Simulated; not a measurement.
{"title": "The residual resistivity of amorphous Ti36Si24N40", "composition, at.%": {"Ti": 35.7, "Si": 24.3, "N": 40.0}, "series": ["The residual resistivity of amorphous Ti–Si–N with Ti:Si about 3:2", "The residual resistivity of amorphous Ti–Si–N with about 40 at.% N"], "method": "The Kubo–Greenwood formula, summed by our own script on the levels and velocities of plane-wave PAW DFT in VASP 6.6.1, in r²SCAN, PBEsol and LDA, all on structures that PBEsol relaxed at 520 eV on 2×2×2 k-points. Each method has one self-consistent run on each cell, on 8 other inequivalent k-points, at 400 eV, with a Gaussian smearing of 0.1 eV and the PBE PAW datasets N, Si and Ti_pv. The runs have no spin, and no moments were tried. A periodic cell conducts perfectly by itself, so each one's conductivity, as a mean over directions, was summed with an added scattering rate η of 0.1 to 0.5 eV (a Lorentzian's half width), and fitted to 1/(ρ + aη) + cη. The result is the cells' mean ρ, and the extrapolation is our own. The atoms are at rest, so it leaves out phonons, as well as grain boundaries, surfaces, spin–orbit coupling and localisation beyond the cell.", "structures found by": "Three glasses of 140 atoms in a cube were quenched on the learned potential PET-MAD-XS, which has no spin, with every mass set to 40 u. Each random packing was held at 4200 K for 4 ps, cooled to 1260 K at a fixed volume, in 20 ps, and then further at zero pressure. The learned potential PET-MAD relaxed its atoms, and PBEsol then relaxed those and its volume. That is a far faster quench than any real one, and a deposited film may be less dense, differently ordered, partly crystalline or of several phases.", "our tests": "We haven't tested the size of the glass's cell, or the speed of its quench.", "lab check": "This method missed its lab check on glasses. r²SCAN (or PBEsol, for one with moments) was off by a factor of 1.5 on average, where our limit for passing is 1.35, against the measured resistivities of 14 amorphous alloys of transition metals with Si, Al or N. It was too low for 12 of them, and sevenfold too low for the richest in Si. It also put two of Ti with Si in the wrong order, among three pairs that differ only in composition. All were of two elements, only one had N, and none had Cu, Ru, Rh, Ir, B, C, O or two transition metals.", "doubts": ["In our lab check, glasses with 65% of Si or more came out too low, by up to sevenfold.", "Some of these results are doubtful; see the notes after them."], "results": {"r²SCAN": {"the residual resistivity, in µΩ·cm": 325, "the same from each cell alone, µΩ·cm": [300, 346, 329], "the same from η of 0.2 to 0.6 eV, µΩ·cm": 325, "states at the Fermi level, per eV and atom": 0.41}, "PBEsol": {"the residual resistivity, in µΩ·cm": 301, "the same from each cell alone, µΩ·cm": [274, 322, 306], "the same from η of 0.2 to 0.6 eV, µΩ·cm": 300, "states at the Fermi level, per eV and atom": 0.45}, "LDA": {"the residual resistivity, in µΩ·cm": 299, "the same from each cell alone, µΩ·cm": [273, 320, 303], "the same from η of 0.2 to 0.6 eV, µΩ·cm": 298, "states at the Fermi level, per eV and atom": 0.46}}, "the methods' range, as % of their mean": 8, "each element's rough share of the states at the Fermi level within the atoms' spheres, in r²SCAN, %": {"Ti": 87, "Si": 6, "N": 7}, "the relaxed cells, in PBEsol": {"density, g/cm³": 3.95, "shortest and typical distance from an atom of the first element to the nearest of the second, Å": {"Si–Si": [2.3, 2.4], "Si–Ti": [2.43, 2.61], "Si–N": [1.68, 1.8], "Ti–Ti": [2.65, 2.83], "Ti–N": [1.85, 1.96], "N–N": [2.41, 2.7]}}, "the first cell": {"vectors, Å": [[12.016, 0.0, 0.0], [0.0, 12.016, 0.0], [0.0, 0.0, 12.016]], "atoms, Å": [["N", 4.36, 3.19, 1.08], ["N", 11.57, 2.3, 1.48], ["N", 6.67, 7.42, 4.66], ["N", 0.28, 5.58, 8.67], ["N", 6.74, 3.31, 9.84], ["N", 2.92, 6.3, 7.37], ["N", 0.44, 8.42, 1.17], ["N", 2.18, 8.47, 11.05], ["N", 2.19, 3.88, 7.97], ["N", 7.87, 11.31, 1.2], ["N", 3.94, 7.11, 4.01], ["N", 3.83, 2.33, 5.71], ["N", 7.19, 3.46, 0.47], ["N", 1.04, 7.07, 3.31], ["N", 4.63, 4.75, 4.27], ["N", 3.39, 11.75, 4.31], ["N", 1.48, 1.16, 5.93], ["N", 3.05, 5.68, 10.54], ["N", 3.76, 0.12, 7.47], ["N", 9.85, 6.46, 4.62], ["N", 1.75, 3.49, 3.37], ["N", 0.87, 11.2, 3.53], ["N", 9.93, 6.41, 9.85], ["N", 0.79, 11.3, 9.55], ["N", 2.49, 5.42, 1.33], ["N", 11.5, 4.9, 2.88], ["N", 3.12, 10.82, 11.32], ["N", 8.76, 9.12, 2.8], ["N", 6.47, 9.2, 8.28], ["N", 11.93, 2.9, 9.57], ["N", 10.65, 0.43, 5.85], ["N", 0.24, 10.84, 0.17], ["N", 6.1, 0.73, 4.82], ["N", 10.39, 11.52, 2.4], ["N", 8.23, 1.92, 2.72], ["N", 2.74, 9.28, 2.74], ["N", 11.97, 5.78, 0.13], ["N", 5.46, 9.89, 4.76], ["N", 7.1, 4.52, 2.9], ["N", 6.7, 11.92, 7.37], ["N", 8.39, 10.02, 10.11], ["N", 0.63, 5.51, 5.88], ["N", 4.93, 8.44, 11.06], ["N", 9.55, 1.36, 11.86], ["N", 4.5, 8.06, 6.39], ["N", 2.18, 9.45, 5.84], ["N", 9.93, 3.87, 10.92], ["N", 9.31, 5.97, 1.52], ["N", 0.94, 8.3, 8.01], ["N", 9.81, 9.47, 0.39], ["N", 5.32, 6.41, 1.29], ["N", 11.47, 8.69, 10.41], ["N", 6.98, 0.97, 10.9], ["N", 1.45, 3.16, 11.77], ["N", 3.34, 9.7, 8.85], ["N", 11.51, 9.26, 4.62], ["Si", 9.6, 0.55, 8.92], ["Si", 8.64, 4.53, 7.35], ["Si", 7.46, 0.09, 5.77], ["Si", 7.55, 6.87, 11.06], ["Si", 7.6, 4.3, 4.65], ["Si", 8.57, 10.03, 5.63], ["Si", 6.23, 5.57, 7.39], ["Si", 5.12, 11.45, 4.12], ["Si", 0.1, 0.06, 10.94], ["Si", 9.27, 2.62, 4.03], ["Si", 9.64, 8.27, 7.1], ["Si", 3.43, 2.29, 9.96], ["Si", 4.67, 1.98, 2.31], ["Si", 11.4, 1.88, 8.29], ["Si", 6.42, 5.14, 9.78], ["Si", 11.92, 1.6, 5.38], ["Si", 11.48, 9.3, 0.04], ["Si", 3.62, 9.34, 10.53], ["Si", 4.64, 11.72, 1.66], ["Si", 6.29, 7.91, 1.41], ["Si", 2.53, 11.08, 2.89], ["Si", 6.79, 3.24, 6.68], ["Si", 0.61, 11.84, 7.88], ["Si", 3.71, 0.45, 11.58], ["Si", 9.25, 10.4, 1.75], ["Si", 6.39, 10.37, 0.71], ["Si", 10.41, 11.04, 7.01], ["Si", 6.96, 2.94, 2.1], ["Si", 5.3, 2.99, 8.73], ["Si", 5.74, 11.74, 10.43], ["Si", 1.74, 1.49, 0.27], ["Si", 9.21, 1.57, 6.11], ["Si", 1.46, 5.35, 7.37], ["Si", 10.67, 3.38, 6.59], ["Ti", 8.06, 10.49, 8.23], ["Ti", 4.23, 6.24, 5.81], ["Ti", 9.56, 5.12, 3.28], ["Ti", 8.38, 2.72, 11.07], ["Ti", 2.83, 8.41, 7.41], ["Ti", 5.22, 1.23, 6.75], ["Ti", 2.79, 11.75, 9.23], ["Ti", 11.54, 6.7, 1.92], ["Ti", 5.19, 10.8, 8.22], ["Ti", 0.75, 8.98, 3.16], ["Ti", 9.86, 1.3, 1.74], ["Ti", 3.82, 5.09, 8.81], ["Ti", 11.75, 2.94, 3.31], ["Ti", 6.6, 9.12, 10.25], ["Ti", 1.03, 5.32, 4.03], ["Ti", 9.48, 8.46, 10.5], ["Ti", 8.48, 11.73, 11.09], ["Ti", 1.15, 9.33, 9.61], ["Ti", 3.18, 4.15, 11.9], ["Ti", 10.03, 5.63, 11.66], ["Ti", 8.06, 6.55, 5.62], ["Ti", 2.83, 7.18, 2.47], ["Ti", 8.38, 6.66, 8.59], ["Ti", 5.68, 2.41, 11.53], ["Ti", 9.89, 8.35, 4.27], ["Ti", 0.71, 4.28, 1.25], ["Ti", 2.56, 1.81, 4.32], ["Ti", 6.29, 8.65, 6.42], ["Ti", 10.78, 5.9, 6.28], ["Ti", 3.75, 8.9, 4.69], ["Ti", 7.18, 1.27, 8.83], ["Ti", 7.3, 5.39, 1.06], ["Ti", 1.36, 4.13, 9.83], ["Ti", 8.79, 7.84, 1.22], ["Ti", 4.85, 6.57, 11.36], ["Ti", 1.75, 6.67, 11.86], ["Ti", 5.28, 2.93, 4.6], ["Ti", 10.56, 4.57, 9.09], ["Ti", 2.44, 11.42, 6.14], ["Ti", 2.66, 2.06, 7.31], ["Ti", 11.26, 2.45, 11.46], ["Ti", 6.84, 0.42, 2.57], ["Ti", 2.05, 9.71, 0.7], ["Ti", 11.41, 7.33, 8.83], ["Ti", 0.24, 9.36, 6.46], ["Ti", 5.73, 6.21, 3.39], ["Ti", 6.91, 9.01, 3.63], ["Ti", 3.45, 4.23, 2.72], ["Ti", 0.35, 0.05, 1.82], ["Ti", 11.08, 11.18, 4.28]]}, "notes_on_the_results": {"doubts": ["Above about 300 µΩ·cm, localisation and the functionals' too small gaps matter, so the true value may be far higher.", "Its Si atoms have on average 1.3 N within 2.2 Å. So fast a quench keeps much of the melt's chemical order, and a real film may have more such bonds, and another resistivity.", "A relaxation stopped early, with forces of up to 0.13 eV/Å and pressures of up to 0.2 GPa."]}, "run_times": ["melting and quenching, on the learned potential PET-MAD-XS, 3 runs (140 atoms): 1,347 to 1,393 s each on 4 vCPUs (AMD EPYC).", "relaxations with the learned potential PET-MAD, and not DFT, 3 runs (140 atoms): 18 to 31 s each on 4 vCPUs (AMD EPYC, Intel Xeon).", "PBEsol relaxation, in VASP, 11 runs (140 atoms): 438 to 3,574 s each on 32 vCPUs (AMD EPYC, Intel Xeon).", "r²SCAN single point with optical matrix elements, in VASP, 3 runs (140 atoms): 880 to 1,246 s each on 32 vCPUs (AMD EPYC).", "PBEsol single point with optical matrix elements, in VASP, 3 runs (140 atoms): 589 to 862 s each on 32 vCPUs (AMD EPYC).", "LDA single point with optical matrix elements, in VASP, 3 runs (140 atoms): 567 to 749 s each on 32 vCPUs (AMD EPYC)."]}